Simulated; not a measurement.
{"formula": "PdAu2In2", "space_group": "R-3m", "property": "optical response and colour of a metal", "method": {"name": "r²SCAN", "program": "dft", "known_error": "In our tests on 21 metals, its reflectance near 633 nm missed the measured one by 4 percentage points in the median, but by 19 to 28 in copper, TiN and AuAl₂, and in an earlier test by 38 in VN."}, "notes": ["The spectrum is that of independent particles, without local fields or spin–orbit coupling. The free electrons' damping isn't calculated, but taken as 0.1 eV. The transitions between bands are smeared by 0.1 eV, and their lifetimes, which would smooth peaks and dips, are left out.", "A reflectance is a flat surface's at normal incidence, and the colour is that of its mirror reflection in daylight. They and ε are means over polarisations. The film is free-standing and has that mean ε, and the sunlight is AM1.5G. The sphere is far smaller than the wavelength, and a value for a range is a mean over photon energy.", "r²SCAN puts the filled d bands of Au too high, so any transitions from them begin too low, in a true metal by some tenths of an eV.", "The lowest plasmon is taken as the first energy at which ε₁ rises through zero with an ε₂ under 2, or under 5 if that zero is sharp. The strongest peak of energy loss can lie far higher. Over 8 eV ε₁ often grazes zero, so the plasmon can be many eV wide, and another zero could have counted. Its energy hasn't been tested against measurement."], "structure": {"cell": {"a": 4.626, "c": 14.889}, "sites": [["Pd", "3a", 0, 0, 0], ["Au", "6c", 0, 0, 0.2013], ["In", "6c", 0, 0, 0.3956]], "relaxed_in": "r²SCAN", "starting_structure": "a calculated one from the Alexandria database"}, "values": {"unscreened_plasma_energy_of_free_electrons_eV": 8.03, "least_unscreened_plasma_energy_over_polarisations_eV": 7.12, "polarisation_of_plasmon_and_onset": "across c", "lowest_plasmon_eV": 11.2, "interband_onset_eV": null, "reflectance_percent": {"450 nm": 59, "550 nm": 59, "633 nm": 60, "650 nm": 61}, "permittivity_at_633_nm": {"ε1": -6.6, "ε2": 15}, "interband_ε2": {"0.5 eV": 8.8, "0.75 eV": 8.1, "1 eV": 11, "1.25 eV": 15, "1.5 eV": 14, "2 eV": 15, "3 eV": 11, "5 eV": 5.5}, "plasmonic_quality_−ε1/ε2_at_633_nm": 0.43, "colour_CIELAB": {"L*": 81, "a*": 1, "b*": 0, "C*": 1}, "sunlight_absorbed_by_an_opaque_piece_percent": 29, "daylight_through_a_10_nm_film_percent": 26, "width_of_hyperbolic_range_eV": 0.0, "absorption_of_a_small_sphere_in_water_um2_per_um3": {"400 to 700 nm": 18, "700 to 1350 nm": 4.6}, "mean_interband_ε2_from_800_to_2500_nm": 11}, "ground_state": {"method": "r²SCAN", "program": "dft", "energy_above_hull_meV_per_atom": 91, "magnetic_order": "none"}, "notes_on_the_results": {"notes": ["The free electrons' plasma energy is 8.03 eV (8.4 across c and 7.1 along c). The plasmon is given for light polarised across c, where the crystal conducts best. With the transitions between bands, the lowest plasmon lies at 11.20 eV, where that polarisation's ε₁ rises through zero and ε₂, with the free electrons' part, is 1.7.", "Up to 8 eV, the mean ε₂ of the transitions between bands has a local peak of 16 at 2.2 eV. For light polarised across c, the ε₂ of the transitions between bands is already over 1 at 0.3 eV, the lowest energy that is looked at, so no onset is given. A clear window, in which it stays under 1 just above the plasmon, is looked for only where the plasmon lies under 5 eV.", "At 633 nm, depending on the polarisation, it reflects 63% across c and 54% along c, a contrast of 10 points by the unrounded values.", "The absorption of a small sphere of it in water has no strong, clear peak between 0.5 and 5 eV, but rises to 86 μm² per μm³ by 5 eV. The sphere's plasmon needs ε₁ near −3.5 and a small ε₂."]}, "run_times": {"this_property": ["r²SCAN single point with independent-particle optics (5 atoms, 675 k-points, 75 bands, k·p interpolation between the k-points): 58 s on 4 vCPUs (AMD EPYC)."]}}